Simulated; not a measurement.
{"formula": "CuHg2AlSe4", "space_group": "I-4", "property": "point defect", "of": {"defect": "Al vacancy"}, "method": {"name": "HSE06 supercell at one k-point, with the atoms held where r²SCAN+rVV10 left them after a search in PBEsol, and corrected for its size", "program": "VASP 6.6.1, with our DFT code for the band gap and the permittivities, and pydefect 0.10.1 for the correction", "known_error": "This sort of defect wasn't checked systematically, but donors' levels deeper than 0.1 eV were 0.3 eV from measured ones on average, and anion vacancies' 0.5 eV."}, "notes": ["Only the nearest neighbours are listed, so longer bonds may be left out.", "The remaining notes are on the crystal's structure and ground state.", "r²SCAN+rVV10 puts Cu's and Ag's filled d levels too high, so such a compound's gap is typically 0.6 to 1.1 eV too narrow, and can close."], "caution": "Some of these results are doubtful; see the notes after them.", "values": {"host_band_gap_eV": 0.87}, "structure": {"cell": {"a": 5.887, "c": 11.466}, "sites": [["Cu", "2a", 0, 0, 0], ["Hg", "2b", 0, 0, 0.5], ["Hg", "2c", 0, 0.5, 0.25], ["Al", "2d", 0, 0.5, 0.75], ["Se", "8g", 0.21, 0.2506, 0.8758]], "relaxed_in": "r²SCAN+rVV10", "starting_structure": "a calculated one from the Alexandria database"}, "ground_state": {"method": "r²SCAN+rVV10", "program": "our DFT code", "energy_above_hull_meV_per_atom": 7, "magnetic_order": "none"}, "notes_on_the_results": {"notes": ["Charges from +1 to −3 were calculated, in a supercell of 48 atoms whose images lie 10.9 Å apart. There, at one mean-value k-point, away from Γ, VASP relaxed 27 defect structures with PBEsol, and then, with r²SCAN+rVV10, the best at each charge that the defect held. A relaxation stops, often at its first step in the second functional, once it is predicted to gain under 4 meV more in the first or 8 meV in the second, and that gain is counted. One that runs out of steps may have up to 50 meV left. The size correction (after Kumagai and Oba) uses a static permittivity of 16.1 to 18.8 by axis, from our DFT code's perturbation theory with r²SCAN. That functional gives this crystal a direct gap of only 0.18 eV, so the permittivity is a rough one, from a coarse k-mesh that avoids the points of high symmetry.", "VASP then ran HSE06 on five of the defect's structures and on the perfect cell, with the atoms held. Those are the states that were stable in r²SCAN or might become so, and the hybrid hasn't tested any other charge. The valence-band top is the perfect cell's highest level, moved by r²SCAN's step from its k-point to the true top, and the gap of 0.9 eV is HSE06's by our DFT code. These values leave out spin–orbit coupling, which narrows the ground state's gap by 0.05 eV.", "A carrier is widely spread in the hybrid. In so small a cell its exchange with itself and the size correction then make its level too deep, so that isn't settled. In our tests such acceptors came out 0.15 to 0.35 eV deeper than measured.", "A charge of +1 isn't counted, since its last carriers are probably the band's own, which only so small a cell holds near the defect.", "As the Fermi level rises through the gap, the defect's charge seems to go from +1 to 0, then −1, then −2, then −3. (+1/0) isn't settled, and came out 0.08 eV above the valence-band top and 0.80 eV below the conduction-band bottom. (0/−1) isn't settled, and came out 0.34 eV above the valence-band top and 0.53 eV below the conduction-band bottom. (−1/−2) isn't settled, and came out 0.59 eV above the valence-band top and 0.28 eV below the conduction-band bottom. (−2/−3) isn't settled, and came out 0.79 eV above the valence-band top and 0.08 eV below the conduction-band bottom.", "Counting from the valence-band top, the study from r²SCAN+rVV10's energies, in the same gap, has (0/−1) at 0.15 eV; (−1/−3) at 0.57 eV.", "At a charge of −3, its 4 nearest Se (at first 2.40 Å away) move about 0.2 Å inwards. At a charge of −2, with one unpaired electron and 56% of the atoms' spin on three Se and three Cu, its 4 nearest Se (at first 2.40 Å away) move about 0.2 Å inwards. At a charge of −1, one Se atom nearby moves 1.0 Å towards the site, and then has 1 Se at 2.46 Å and 2 Hg at 2.65 Å, while one other Se atom moves 0.5 Å towards the site. At a charge of 0, with one unpaired electron and 55% of the atoms' spin on two Se and two Cu, its 4 nearest Se (at first 2.40 Å away) move by 0.1 to 0.6 Å inwards, and two Se have formed a bond of 2.47 Å. At a charge of +1, its 4 nearest Se (at first 2.40 Å away) move by 0.1 to 0.6 Å inwards, and two Se have formed a bond of 2.47 Å.", "At a charge of +1 and −2 a carrier has a wide orbital, which in so small a cell gains up to 0.11 eV too much by exchange with itself, so it may be bound that much less.", "At a charge of −1 or above, the vacancy's holes can bond the anions around it in many ways. So further starting structures brought those anions together, or moved one towards the empty site. The most promising new structures, if any, were also relaxed in r²SCAN+rVV10, and count where it finds them clearly lower. A still lower one isn't ruled out. That near the conduction-band bottom, and at so high a charge, (−1/−2) and (−2/−3) may not lie in the gap at all, given the error of the correction for the cell's size.", "The study in r²SCAN has these doubts, which the hybrid hasn't tested. With the Fermi level at the conduction-band bottom, Cu on Al's site and a distant vacancy of Cu together cost 1.0 eV less, so there this vacancy may turn into such a pair."]}, "run_times": {"this_property": ["Our DFT code, r²SCAN single point, 2 runs (8 atoms): 8 s (4×4×4 k-mesh) and 17 s (200 k-points) on 4 vCPUs (AMD EPYC).", "Our DFT code, r²SCAN single point with band energies, 4 runs (8 atoms): from 13 s (128 k-points, bands at 3 k-points) to 29 s (128 k-points, bands at 97 k-points) on 4 vCPUs (AMD EPYC), summing to 69 s.", "Our DFT code, HSE06 single point with band energies, 2 runs (8 atoms, 75 k-points): 59 s (bands at 1 k-point) and 81 s (bands at 3 k-points) on 16 vCPUs (AMD EPYC).", "Our DFT code, HSE06 single point (8 atoms, 75 k-points): 58 s on 16 vCPUs (AMD EPYC).", "Our DFT code, r²SCAN DFPT permittivity and Born charges with their ground state (8 atoms, 4×4×4 k-mesh): 3.1 min on 16 vCPUs (AMD EPYC).", "Our DFT code, r²SCAN DFPT Γ-point phonons with their ground state (8 atoms, 4×4×4 k-mesh): 12 min on 16 vCPUs (AMD EPYC).", "pydefect, finite-size charge corrections, 36 runs: 2 to 3 s each on 4 vCPUs, summing to 81 s.", "Its runs, timed or not, include those on the perfect crystal, and the semilocal search for the defect's structures."]}}